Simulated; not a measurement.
{"formula": "MgZrF6", "space_group": "Fm-3m", "property": "phonon spectrum", "method": {"name": "harmonic phonons by finite displacements in r²SCAN", "program": "Our DFT code for the forces and phonopy 4.13 for the interpolation, with our own scripts for the force constants and sums", "known_error": "In our tests of r²SCAN, 11 of 136 crystals with a measured structure had an imaginary mode, and in 7 crystals whose lowest mode was at 20i to 73i cm⁻¹, VASP's lay within 9 cm⁻¹ of it."}, "notes": ["The force constants are from frozen waves at 8 distinct wavevectors, on a superlattice that is at least 22 Å across.", "The LO–TO splitting is from Born charges and ε∞ found by perturbation theory in our DFT code with r²SCAN.", "The optical frequencies at Γ are without the shift of the longitudinal modes.", "The zone's boundary is listed only where a wave doubles the cell.", "The dispersion's lines are in the reciprocal axes of the conventional cell, and run from Γ up to the wave that doubles the primitive cell. A point with * is interpolated, which is least sure for the lowest branches, and can make a real mode imaginary. At ζ = 0 the longitudinal modes have their shift for that direction.", "A negative frequency is an imaginary one.", "The remaining notes are on the crystal's structure and ground state.", "The gap of a halide in r²SCAN is typically 25 to 35% too narrow, by our tests."], "caution": "Some of these results are doubtful; see the notes after them.", "values": {"has_imaginary_modes": true, "most_imaginary_frequency_cm-1": -18, "most_imaginary_at": "Γ", "highest_frequency_cm-1": 666, "optical_frequencies_at_gamma_cm-1": [-18, -18, -18, 140, 140, 140, 205, 205, 205, 255, 255, 255, 373, 373, 373, 499, 499, 532, 532, 532, 656], "highest_longitudinal_frequency_at_gamma_cm-1": 665, "frequencies_at_zone_boundary_cm-1": {"X": [-17, 62, 62, 112, 146, 161, 161, 163, 163, 187, 187, 188, 189, 189, 260, 388, 388, 413, 499, 535, 535, 545, 597, 636], "L": [92, 92, 95, 103, 109, 109, 162, 176, 176, 218, 218, 223, 226, 226, 267, 338, 338, 376, 496, 496, 536, 536, 654, 666]}, "dispersion_cm-1": {"(ζ, 0, 0)": {"ζ = 0": [-18, -18, -18, 0, 0, 0, 140, 140, 140, 205, 205, 255, 255, 255, 262, 373, 373, 388, 499, 499, 532, 532, 656, 665], "ζ = 1/6*": [-18, 19, 19, 24, 24, 55, 141, 142, 142, 204, 204, 252, 252, 255, 262, 375, 375, 380, 499, 501, 532, 532, 656, 663], "ζ = 1/4*": [-18, 28, 28, 42, 42, 80, 141, 143, 143, 204, 204, 249, 249, 255, 260, 372, 376, 376, 498, 504, 532, 532, 655, 661], "ζ = 1/2": [-17, 47, 47, 88, 88, 138, 143, 151, 151, 199, 199, 232, 232, 234, 257, 364, 381, 381, 499, 518, 533, 533, 639, 654], "ζ = 3/4*": [-17, 58, 58, 130, 130, 142, 145, 162, 162, 192, 192, 192, 208, 208, 259, 386, 386, 392, 500, 534, 534, 534, 613, 644], "ζ = 1": [-17, 62, 62, 112, 146, 161, 161, 163, 163, 187, 187, 188, 189, 189, 260, 388, 388, 413, 499, 535, 535, 545, 597, 636]}, "(ζ, ζ, 0)": {"ζ = 0": [-18, -18, -18, 0, 0, 0, 140, 140, 140, 205, 205, 255, 255, 255, 262, 373, 373, 388, 499, 499, 532, 532, 656, 665], "ζ = 1/4*": [36, 40, 47, 58, 76, 91, 135, 146, 152, 203, 212, 243, 248, 250, 262, 354, 376, 379, 500, 501, 532, 533, 655, 663], "ζ = 1/2": [73, 78, 93, 97, 107, 136, 141, 157, 176, 194, 216, 220, 231, 237, 251, 338, 366, 391, 497, 510, 536, 536, 643, 658], "ζ = 3/4*": [57, 93, 102, 115, 118, 140, 156, 161, 167, 185, 192, 205, 211, 215, 247, 367, 378, 407, 500, 523, 534, 541, 618, 644], "ζ = 1": [-17, 62, 62, 112, 146, 161, 161, 163, 163, 187, 187, 188, 189, 189, 260, 388, 388, 413, 499, 535, 535, 545, 597, 636]}, "(ζ, ζ, ζ)": {"ζ = 0": [-18, -18, -18, 0, 0, 0, 140, 140, 140, 205, 205, 255, 255, 255, 262, 373, 373, 388, 499, 499, 532, 532, 656, 665], "ζ = 1/8*": [21, 28, 28, 42, 42, 54, 138, 144, 144, 206, 206, 252, 252, 252, 263, 369, 369, 386, 499, 499, 532, 532, 656, 665], "ζ = 1/4": [52, 61, 61, 78, 78, 103, 130, 153, 153, 212, 212, 243, 243, 245, 264, 356, 356, 382, 499, 499, 533, 533, 656, 665], "ζ = 3/8*": [77, 84, 84, 102, 102, 117, 144, 166, 166, 219, 219, 230, 230, 233, 266, 343, 343, 378, 497, 497, 535, 535, 655, 666], "ζ = 1/2": [92, 92, 95, 103, 109, 109, 162, 176, 176, 218, 218, 223, 226, 226, 267, 338, 338, 376, 496, 496, 536, 536, 654, 666]}}, "density_of_states": {"bin_width_cm-1": 40, "percent_of_modes": [1, 6, 12, 12, 10, 15, 6, 0, 3, 8, 1, 0, 7, 10, 0, 2, 6], "percent_imaginary": 0.2}, "mean_frequency_cm-1": null, "zero_point_energy_meV_per_atom": null, "vibrational_entropy_J_per_K_mol_atoms": null, "isochoric_heat_capacity_J_per_K_mol_atoms": null}, "structure": {"cell": {"a": 7.981}, "sites": [["Mg", "4a", 0, 0, 0], ["Zr", "4b", 0.5, 0.5, 0.5], ["F", "24e", 0.2479, 0, 0]], "relaxed_in": "r²SCAN", "starting_structure": "a calculated one from the Materials Project"}, "ground_state": {"method": "r²SCAN", "program": "our DFT code", "energy_above_hull_meV_per_atom": 0, "magnetic_order": "none"}, "notes_on_the_results": {"notes": ["There are imaginary modes at 3 of the 8 wavevectors that were calculated. The lowest calculated mode is 18i cm⁻¹ at Γ. It has 100% of its kinetic energy on F. F moves furthest. So the crystal would probably distort at 0 K, unless zero-point motion prevents it. Heat can make such a structure stable, which harmonic phonons can't show.", "The sums over the modes don't count as values, since they need every mode to be real. With every imaginary mode, which is 0.2% of all, taken as a real one of the same size, the sums over the zone give a mean frequency of 285 cm⁻¹, a zero-point energy of 53.0 meV per atom, and at 298 K an entropy of 25.3 and a heat capacity of 20.7 J/(K·mol of atoms). The lowest gap in the spectrum runs from 176 to 183 cm⁻¹."]}, "run_times": {"this_property": ["Our DFT code, r²SCAN single point, 32 runs: from 6 s (8 atoms, 4×4×4 k-mesh) to 35 s (32 atoms, 16 k-points) on 4 vCPUs (AMD EPYC), summing to 13 min.", "Our DFT code, r²SCAN DFPT permittivity and Born charges with their ground state (8 atoms, 4×4×4 k-mesh, further k-points of its own for the field's response): 13 s on 4 vCPUs (AMD EPYC).", "phonopy, phonon spectrum and thermal properties from given force constants (8 atoms): 2 s on 4 vCPUs (Intel Xeon).", "phonopy, phonon density of states from given force constants (8 atoms): 2 s on 4 vCPUs (Intel Xeon).", "phonopy, phonon dispersion from given force constants (8 atoms): 2 s on 4 vCPUs (Intel Xeon).", "Together these used 52 vCPU-minutes."]}}